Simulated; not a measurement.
{"formula": "Ca2TiIr4Si3", "space_group": "P-4m2", "property": "plasma frequency and Fermi velocity", "method": {"name": "r²SCAN", "program": "The DFT code and BoltzTraP2 26.3.1", "known_error": "In our tests on 28 metals, its plasma frequencies missed the measured ones by 13% in the median and were mostly too high, most of all in the magnets Fe and FeSn, at 1.7 and 2.6 times the measured."}, "notes": ["BoltzTraP2 interpolated the bands from 288 irreducible k-points. The sums over the Fermi surface are at 300 K, without spin–orbit coupling. The plasma frequency is Drude's, unscreened. All electrons are taken to have one mean free path λ, which isn't calculated. Correlations that make electrons heavier are left out."], "structure": {"cell": {"a": 4.07, "c": 10.377}, "sites": [["Ca", "2g", 0, 0.5, 0.2595], ["Ti", "1a", 0, 0, 0], ["Ir", "1c", 0.5, 0.5, 0.5], ["Ir", "1d", 0, 0, 0.5], ["Ir", "2g", 0, 0.5, 0.8604], ["Si", "1b", 0.5, 0.5, 0], ["Si", "2g", 0, 0.5, 0.6226]], "relaxed_in": "r²SCAN", "starting_structure": "a calculated one from the Alexandria database"}, "values": {"plasma_frequency_eV": 3.22, "rms_fermi_velocity_1e5_m_per_s": 4.09, "resistivity_times_mean_free_path_1e-16_ohm_m2": 19.9, "lowest_plasma_frequency_eV": 2.04, "highest_plasma_frequency_eV": 3.66, "resistivity_times_mean_free_path_along_best_axis_1e-16_ohm_m2": 15.3, "resistivity_times_mean_free_path_along_worst_axis_1e-16_ohm_m2": 49.8}, "ground_state": {"method": "r²SCAN", "program": "dft", "energy_above_hull_meV_per_atom": 0, "magnetic_order": "none"}, "notes_on_the_results": {"notes": ["The plasma frequency is 3.66 eV in the ab plane and 2.04 along c, with a root mean square of 3.22. On their own k-mesh, these sums have 0.41 states per eV and atom at the Fermi level.", "The resistivity times λ is 15.3 × 10⁻¹⁶ Ω m² in the ab plane and 49.8 along c, with a harmonic mean of 19.9."]}, "run_times": {"this_property": ["r²SCAN single point with band energies (10 atoms, 256 k-points, bands at 50 k-points): 24 s on 4 vCPUs (AMD EPYC).", "r²SCAN single point with band energies, 4 runs (10 atoms, 256 k-points): from 12 s (bands at 126 k-points) to 24 s (bands at 320 k-points) on 16 vCPUs (AMD EPYC), summing to 73 s.", "BoltzTraP2, band interpolation and Boltzmann transport, 3 runs (10 atoms, 7 bands): from 4 s (50 irreducible k-points) to 4 s (288 irreducible k-points) on 4 vCPUs (AMD EPYC), summing to 12 s.", "Together these used 22 vCPU-minutes."]}}